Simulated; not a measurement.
{"property": "binding energies and charge levels of a defect pair", "host": "silicon", "formula": "Si", "space_group": "Fd-3m", "defect": "an interstitial F next to an interstitial F", "symbol": "F_i–F_i", "method": "The defects' values and the gaps are calculated by DFT, and not measured. The main ones are the hybrid HSE06's, with r²SCAN's beside them where those were obtained. The program is the DFT code, a plane-wave PAW code, at 420 eV, with one mean-value k-point in each supercell. In every functional the cell is held at r²SCAN's lattice, and the host's sites and the distances between them are r²SCAN's. At each charge r²SCAN relaxed many starts in the small cell (sites, bonds made or broken, spins and random moves), and the best of those in the main cell. HSE06 then relaxed the best few at the charges that might be stable, with further starts where a carrier might settle on one atom. In the main cell the lowest states' energies add r²SCAN's change from that k-point to a 2×2×2 mesh. Charged cells have Kumagai and Oba's correction (Phys. Rev. B 89, 195205), by our own code, with the static permittivity. Band edges are the perfect crystal's in the same functional, a hybrid's from a coarse mesh plus r²SCAN's change to a fine one, and they aren't shifted to the measured gap. As a check of the size, r²SCAN's lowest structures were relaxed again in the large cell. There is no spin–orbit coupling, dispersion term or vibrational energy. Each run's spin is collinear and fixed. Open shells with no net spin were tried only on dangling bonds in a covalent crystal, or where some moments had turned over by themselves. Holes on separate anions were mostly tried only with parallel spins, so their net spin is undecided.", "known_error": "Against 60 measured levels of pairs, most of them in Si and none a deep one in an oxide, this method's HSE06 missed by 0.09 eV on average and by at most 0.42, so close levels or spins may be in the wrong order, and 14 of the 60 came out metastable or at or beyond a band's edge. Against 18 measured binding energies HSE06 missed by 0.21 eV on average and by at most 0.74, nearly always binding too strongly. Other functionals' values weren't checked against measurements. Levels in wide-gap oxides and nitrides are probably less sure, since they move with the share of exact exchange. The large cell moved about 95% of r²SCAN's levels and bindings by 0.09 eV or less, though it tends to move a layered host's further. Searching 61 defects again, with three times the random moves, found a lower state in HSE06 for 5 of them, by 0.2 to 0.5 eV, and at 7 of 183 stable charges.", "definitions": "The two parts are nearest neighbours of their kinds of site, and an interstitial lies beside its partner or on an atom beside it. A binding energy is the separate parts' energy less the pair's, so it's positive where they attract. At a fixed charge the parts share it in the cheapest way that their counted states allow, which may leave a hole (h⁺) or an electron (e⁻) to the crystal. At a given Fermi level each has its own stable charge, and electrons come and go at that level. A neutral defect is the lowest of its neutral state and its charged ones with their carriers given to the crystal, at the band's edge or self-trapped. Each charge has the lowest sites, shape and spin that were found for it, so a level may join states on unlike sites. Levels are thermodynamic. Stable charges, structures and unlabelled values are HSE06's. A level at or just beyond an edge is of a localised state, and may lie inside the real gap, above all where HSE06's is too narrow. Another functional's values are for the same charges, from its own valence band, and may lie outside its own gap. They're left out where no such state was obtained in it, or its lowest isn't counted. A state isn't counted if a carrier has over 30% of its weight spread on the far half of the atoms, so shallow, hydrogen-like levels are missing, and such a donor or acceptor shows as charged across the gap. Nor is one in which the host breaks down at an extreme charge, by joining its anions with more holes than the parts bring or by further atoms leaving their sites, though most that have a milder charge's shape do count, as do most pairs with v_O at +2. Such states weren't searched in full. A state's energy is its cell's less the perfect cell's, with its electrons exchanged at the valence band's top and no reservoir for its atoms. Its nearest atoms are in Å from its middle. An atom's moment is the spin in its share of the cell, which can be a neighbour's dangling bond's. A small v is a vacancy.", "notes_with_values_in_HSE06_unless_they_name_another_method": [], "band_gap_eV": {"HSE06": 1.14, "r2SCAN": 0.77}, "binding_energies": {"at_fixed_charge": [{"reaction": "F_i(+1) + F_i(+1) → F_i–F_i(+2)", "binding_eV": {"HSE06": -0.17, "r2SCAN": -0.15, "r2SCAN_in_the_large_cell": -0.14}}, {"reaction": "F_i(-1) + F_i(+1) → F_i–F_i(0)", "binding_eV": {"HSE06": 1.4, "r2SCAN": 1.46, "r2SCAN_in_the_large_cell": 1.48}}], "by_fermi_level_in_HSE06": [{"fermi_level": "the valence band's top", "reaction": "F_i(+1) + F_i(+1) → F_i–F_i(+2)", "binding_eV": {"HSE06": -0.17}}, {"fermi_level": "mid-gap", "reaction": "F_i(+1) + F_i(+1) + 2 e⁻ → F_i–F_i(0)", "binding_eV": {"HSE06": 0.93}}, {"fermi_level": "the conduction band's bottom", "reaction": "F_i(-1) + F_i(-1) → F_i–F_i(0) + 2 e⁻", "binding_eV": {"HSE06": 0.72}}], "between_neutral_defects_in_HSE06": {"binding_eV": {"HSE06": 2.08}, "with_their_carriers_in_the_crystal": ["F_i(+1)"]}}, "stable_charges_in_HSE06": [2, 0], "charge_transition_levels": [{"transition": "(+2/0)", "above_valence_band_eV": {"HSE06": 0.02, "r2SCAN": -0.25, "r2SCAN_in_the_large_cell": -0.25}, "below_conduction_band_in_HSE06_eV": 1.12}], "parts_alone": {"F_i": {"stable_charges_in_HSE06": [1, -1], "charge_transition_levels": [{"transition": "(+1/-1)", "above_valence_band_eV": {"HSE06": 0.8, "r2SCAN": 0.55, "r2SCAN_in_the_large_cell": 0.56}, "below_conduction_band_in_HSE06_eV": 0.34}]}}, "states": [{"method": "HSE06, with r²SCAN's change to the finer mesh in its energy", "charge": 2, "stable_for_fermi_levels_eV": [0.0, 0.02], "net_spin_μB": 0, "structure": "One F lies between the sites, with 2 Si at 1.77 Å. One F lies between the sites, with 2 Si at 1.77 Å. Those two atoms are 2.78 Å apart. Of the host's other atoms, these have drawn apart: Si–Si from 2.36 to 3.46 Å and Si–Si from 2.36 to 3.46 Å.", "energy_eV": {"HSE06": -1614.971}, "of_which_Kumagai_Oba_correction_eV": 0.503, "nearest_atoms": ["F -0.52 -0.51 -1.18", "F 0.52 0.51 1.18", "Si -0.39 1.87 0.51", "Si -1.87 0.39 -0.50", "Si 0.29 -1.62 -2.31", "Si 1.62 -0.29 2.31", "Si 2.82 -1.45 0.68", "Si 1.45 -2.82 -0.67", "Si 1.43 0.02 -3.51", "Si -0.02 -1.43 3.52", "Si 1.32 2.85 -0.76", "Si -2.84 -1.32 0.77", "Si -2.93 1.50 -2.19"], "next_state_found": {"method": "HSE06, with r²SCAN's change to the finer mesh in its energy", "higher_by_eV": {"HSE06": 0.16}, "net_spin_μB": 0, "structure": "One F lies between the sites, with 2 Si at 1.72 to 1.83 Å. One F lies between the sites, with 2 Si at 1.69 to 1.86 Å. Those two atoms are 2.30 Å apart. Of the host's other atoms, these have drawn apart: Si–Si from 2.36 to 3.43 Å and Si–Si from 2.36 to 3.31 Å."}}, {"method": "HSE06, with r²SCAN's change to the finer mesh in its energy", "charge": 0, "stable_for_fermi_levels_eV": [0.02, 1.14], "net_spin_μB": 0, "structure": "One F lies between the sites, with 2 Si at 1.72 to 2.13 Å and 1 F at 2.19 Å. One F lies between the sites, with 2 Si at 1.72 to 2.13 Å and 1 F at 2.19 Å. Those two atoms are 2.19 Å apart. Of the host's other atoms, these have drawn apart: Si–Si from 2.36 to 3.20 Å.", "energy_eV": {"HSE06": -1614.931}, "of_which_Kumagai_Oba_correction_eV": 0, "nearest_atoms": ["F -0.50 -0.83 0.51", "F 0.50 0.83 -0.51", "Si 1.00 -0.75 -1.00", "Si -1.00 0.75 1.00", "Si 2.30 0.66 -2.30", "Si -2.30 -0.66 2.30", "Si -2.11 2.04 -0.63", "Si 2.11 -2.04 0.63", "Si -0.63 -2.04 -2.11", "Si 0.63 2.04 2.11", "Si -0.66 3.34 -2.02", "Si 0.66 -3.34 2.02", "Si -2.02 -3.34 -0.66", "Si 2.02 3.34 0.66", "Si 0.73 2.02 -3.43", "Si -0.73 -2.02 3.43", "Si -3.43 -2.02 0.73", "Si 3.43 2.02 -0.73"], "next_state_found": {"method": "HSE06, with r²SCAN's change to the finer mesh in its energy", "higher_by_eV": {"HSE06": 0.06}, "net_spin_μB": 0, "structure": "One F lies between the sites, with 2 Si at 1.67 to 1.92 Å. One F lies between the sites, with 1 Si at 1.69 Å. Those two atoms are 3.61 Å apart. Of the host's other atoms, these have drawn apart: Si–Si from 2.36 to 3.59 Å."}}], "search": {"charges_tried": [-4, -3, -2, -1, 0, 1, 2, 3, 4], "r2SCAN_relaxations_in_the_small_cell": 536, "r2SCAN_relaxations_in_the_main_cell": 28, "HSE06_relaxations": 5}, "host_crystal": {"lattice": "relaxed in r²SCAN", "primitive_cell_Å": ["0.0000 2.7221 -2.7221", "-2.7221 -2.7221 0.0000", "0.0000 2.7221 2.7221"], "atoms_Å": ["Si -2.0415 0.6805 -2.0416", "Si -0.6805 2.0416 2.0416"], "static_permittivity_in_r2SCAN_xx_yy_zz": [11.7, 11.7, 11.7], "supercells": {"small": {"atoms": 64, "nearest_image_Å": 10.9}, "main": {"atoms": 216, "nearest_image_Å": 16.3, "matrix": [[-3, -6, -3], [-3, 0, 3], [-3, 0, -3]], "k_point": [0.23, -0.23, -0.25]}, "large": {"atoms": 512, "nearest_image_Å": 21.8}}}, "run_times": ["search of many r²SCAN relaxations, four at a time, in the small cell, 11 runs (65 to 66 atoms): 309 to 1,181 s each on 16 vCPUs (AMD EPYC).", "r²SCAN relaxation, in the main cell, 29 runs: 70 to 674 s each on 8 vCPUs (AMD EPYC, Intel Xeon).", "HSE06 band edges, in the primitive cell (2 atoms): 7 s on 32 vCPUs (AMD EPYC).", "r²SCAN band edges, in the primitive cell, 2 runs (2 atoms): 6 to 14 s each on 32 vCPUs (AMD EPYC).", "HSE06 relaxation, in the main cell, 6 runs: 7 to 9 s each on one H100.", "r²SCAN single point, in the main cell on 2×2×2 k-points, 16 runs: 87 to 303 s each on 16 vCPUs (AMD EPYC).", "r²SCAN single point, in the main cell, 5 runs: 59 to 102 s each on 8 vCPUs (AMD EPYC).", "r²SCAN relaxation, in the large cell: 113 s on 32 vCPUs (AMD EPYC).", "r²SCAN relaxation, in the large cell, 2 runs: 8 to 9 s each on one H100."]}